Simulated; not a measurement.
{"series": "Decomposition of Al(CH3)F(L) in the gas", "what_changes": "the ligand L", "about": "These values are gathered from the members' own records, and the series may have further members that aren't given here. A pair of members is compared in the methods that have both. The methods disagree on it if two put it in opposite orders, each by more than any stated margin, and it's otherwise too close to tell if one is within that margin. Signs are counted likewise. A percentage is null where the mean size is within the margin. Agreement between methods doesn't show that they're right.", "quantities": [{"quantity": "log10 of the forward rate per second of the first step of decomposition, or of a ceiling on it, at 300 °C", "methods_and_checks": ["Single points in Gaussian bases in the DFT code, on PBE0-D3(BJ) structures, for the single steps that a search with the learned potential OrbMol-v2 found likeliest. Saddles have transition-state theory's rates, and bonds that break without one a ceiling, from rejoining at every collision. The rates are for 10 Pa of the vapour in 100 Pa of N2, and are forward ones alone, so less is lost where the products rejoin. Surfaces, chains and routes of several steps aren't counted, and can be far faster. Against 5 measured rates of silanes' and aluminium alkyls' eliminations at high pressure, the rates were off by a mean factor of 18.1 in ωB97M-V, 19.8 in PBE0-D3(BJ) and 86.0 in r²SCAN-D4. As free-energy barriers, in ωB97M-V, 8 differences between them of over 0.2 eV (0.68 on average) were 29% off, and 100% had the right sign. So ωB97M-V missed our pass mark (tenfold, with differences under 50% off and 85% right in sign). No transition metal's rate was checked, nor the slowing at low pressure."], "members": [{"member": "Al(CH3)ClF", "note": "In ωB97M-V at 300 °C the fastest is Al(CH3)ClF → AlClF + CH3, which has only a ceiling. It's for single molecules, with no oligomer counted. Its own record has doubts.", "ωB97M-V": -15.5, "PBE0-D3(BJ)": -13.6, "r²SCAN-D4": -12.5, "ωB97M(2)": -14.8, "CCSD(T)": -14.5}, {"member": "AlH(CH3)F", "note": "In ωB97M-V at 300 °C the fastest is AlH(CH3)F → AlHF + CH3, which has only a ceiling. It's for single molecules, with no oligomer counted. Its own record has doubts.", "ωB97M-V": -15.4, "PBE0-D3(BJ)": -13.5, "r²SCAN-D4": -12.6, "ωB97M(2)": -15.0, "CCSD(T)": -14.6}], "agreement": {"margin": 0.5, "all methods": {"on_each_member's_sign": {"agree": 2, "disagree": 0}, "on_each_pair's_order": {"agree": 0, "disagree": 0, "too_close_to_tell": 1}}, "PBE0-D3(BJ) against ωB97M-V": {"on_each_member's_sign": {"agree": 2, "disagree": 0}, "on_each_pair's_order": {"agree": 0, "disagree": 0, "too_close_to_tell": 1}, "mean_difference": 1.9, "mean_absolute_difference_as_percent_of_the_mean_size": 12.3, "mean_absolute_difference_in_changes_between_members_as_percent_of_their_mean_size": null}, "r²SCAN-D4 against ωB97M-V": {"on_each_member's_sign": {"agree": 2, "disagree": 0}, "on_each_pair's_order": {"agree": 0, "disagree": 0, "too_close_to_tell": 1}, "mean_difference": 2.9, "mean_absolute_difference_as_percent_of_the_mean_size": 18.8, "mean_absolute_difference_in_changes_between_members_as_percent_of_their_mean_size": null}, "ωB97M(2) against ωB97M-V": {"on_each_member's_sign": {"agree": 2, "disagree": 0}, "on_each_pair's_order": {"agree": 0, "disagree": 0, "too_close_to_tell": 1}, "mean_difference": 0.55, "mean_absolute_difference_as_percent_of_the_mean_size": 3.6, "mean_absolute_difference_in_changes_between_members_as_percent_of_their_mean_size": null}, "CCSD(T) against ωB97M-V": {"on_each_member's_sign": {"agree": 2, "disagree": 0}, "on_each_pair's_order": {"agree": 0, "disagree": 0, "too_close_to_tell": 1}, "mean_difference": 0.9, "mean_absolute_difference_as_percent_of_the_mean_size": 5.8, "mean_absolute_difference_in_changes_between_members_as_percent_of_their_mean_size": null}}}]}